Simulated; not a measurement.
{"formula": "NaLiPtF6", "space_group": "P-31c", "property": "spin–orbit splittings at the band edges", "method": {"name": "r²SCAN with spin–orbit coupling", "program": "dft", "known_error": "In our tests on 11 semiconductors with no atom heavier than tellurium, r²SCAN's split-off energies were typically 5% under the measured ones (in Carrier and Wei, arXiv:cond-mat/0403409), while its gaps are usually too narrow, and its spin splittings have had only one test against measurement (Sakano et al., arXiv:1205.3005)."}, "notes": ["The bands, and so the gap, were made self-consistent with spin–orbit coupling, with no atom moved.", "The crystal has an inversion, which with time reversal keeps every level twofold, so no band's spins are split.", "Coordinates of k are in the reciprocal axes of the conventional cell.", "The remaining notes are on the crystal's structure and ground state.", "In our tests on compounds of Rh, Ir, Pd, Pt or Au with oxygen or a halogen, the gap in r²SCAN was typically 30 to 50% narrower than HSE06's, which may itself be too wide.", "With spin–orbit coupling a gap in r²SCAN is usually too narrow, so it needn't be nearer the real one than the gap without."], "values": {"r²SCAN_gap_without_the_coupling_eV": 3.18, "r²SCAN_gap_with_the_coupling_eV": 2.99, "valence_top_at": "near k = (0.33, 0, 0)", "conduction_bottom_at": "near k = (0.61, −0.31, 0.28)", "valence_spin_splitting_meV": 0, "valence_spin_splitting_coefficient_α_eV_Å": 0, "conduction_spin_splitting_meV": 0, "conduction_spin_splitting_coefficient_α_eV_Å": 0}, "structure": {"cell": {"a": 5.401, "c": 8.665}, "sites": [["Na", "2c", "1/3", "2/3", 0.25], ["Li", "2b", 0, 0, 0], ["Pt", "2d", "2/3", "1/3", 0.25], ["F", "12i", 0.0396, 0.3605, 0.6249]], "relaxed_in": "r²SCAN", "starting_structure": "a calculated one from the Alexandria database"}, "ground_state": {"method": "r²SCAN", "program": "dft", "energy_above_hull_meV_per_atom": 51, "magnetic_order": "none"}, "notes_on_the_results": {"notes": ["Without the coupling, neither edge is a threefold level that lies clear of the other bands, so no split-off energy is given."]}, "run_times": {"this_property": ["r²SCAN+SOC single point with band energies (18 atoms, 48 k-points, with a search for the band edges over many further k-points): 16 s on 16 vCPUs (Intel Xeon)."]}}